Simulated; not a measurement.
{"formula": "Co3AuN", "space_group": "Pm-3m", "property": "magnetic moments under pressure", "method": {"name": "r²SCAN, from cells of slightly less and more volume with the shape and atoms relaxed, at 0 K", "program": "dft", "known_error": "In our tests of r²SCAN on three strongly magnetic metals, the net moment's fall with pressure was within 12% of the measured one in two of them, but three times too small in YFe₂, and in 29 crystals whose d ln m/d ln V was 1 or more, another meta-GGA found no magnetic order in half, and typically differed by a factor of two in the rest."}, "notes": ["The values leave out spin–orbit coupling.", "The remaining notes are on the crystal's structure and ground state.", "r²SCAN can give a metal moments that are too large, or that the real one lacks, and can choose the wrong order.", "r²SCAN puts the magnetic metals Cr, Fe and Co too low in energy beside many of their compounds, so this crystal's energy above the hull may be too high."], "structure": {"cell": {"a": 3.825}, "sites": [["Co", "3c", 0, 0.5, 0.5], ["Au", "1a", 0, 0, 0], ["N", "1b", 0.5, 0.5, 0.5]], "relaxed_in": "r²SCAN", "starting_structure": "a calculated one from the Alexandria database"}, "values": {"log_moment_slope_with_log_volume": 0.49, "hydrostatic_bulk_modulus_GPa": 215}, "ground_state": {"method": "r²SCAN", "program": "dft", "energy_above_hull_meV_per_atom": 23, "magnetic_order": "ferromagnetic"}, "notes_on_the_results": {"notes": ["With 2% less and more volume (steps of 0.02 in ln V), and the shape and atoms relaxed, in the same magnetic order, the pressure changes by +4.48 and −4.13 GPa, which is a bulk modulus of 215 GPa.", "The integral of the spin density's size, which is 1.13 μB per atom, changes by −1.11% when squeezed and by +0.84% when stretched, so d ln m/d ln V is 0.49. The net moment changes by −0.045 and +0.029 μB per formula unit."]}, "run_times": {"this_property": ["r²SCAN relaxation in a fixed cell, 3 runs (5 atoms, 1,458 k-points, spin-polarised, 1 step): 11 to 13 s each on 4 vCPUs (AMD EPYC), summing to 36 s."]}}